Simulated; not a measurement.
{"formula": "Sr2CoWO6", "space_group": "C2/m", "property": "Bader charges", "method": {"name": "r²SCAN+U (U = 2.3 eV on Co and 3 eV on W), with Bader's analysis of the density", "program": "our DFT code", "known_error": "In our tests on over 100 crystals, our DFT code's and VASP's mean charges of an element differed by 0.01 e in the median, and by about 0.3 e at most, in perchlorates, where our DFT code's match a calculation with all the electrons."}, "notes": ["A Bader charge is not an oxidation state: in a salt it's usually smaller, and in an alloy it also counts how the atoms share the space.", "Our own script averages the atoms' charges, and gives any maximum of the density on a bond between two like atoms of a non-metal or metalloid to those atoms.", "The values leave out spin–orbit coupling.", "The remaining notes are on the crystal's structure and ground state.", "A measured crystal that otherwise matches it is reported with a distortion to a lower symmetry, which the calculated one lacks.", "In our tests on oxides, the gap in r²SCAN with a U missed measured ones by 0.5 eV on average, and was about as often too wide as too narrow.", "r²SCAN+U can choose the wrong magnetic order, or give one to a crystal that really has none.", "With a U, an order of the d orbitals can distort a crystal far more than it really does."], "structure": {"cell": {"a": 9.717, "b": 5.596, "c": 5.647, "beta": 125.52}, "sites": [["Sr", "4i", 0.2512, 0, 0.7556], ["Co", "2a", 0, 0, 0], ["W", "2d", 0, 0.5, 0.5], ["O", "4i", 0.2608, 0, 0.3175], ["O", "8j", 0.03, 0.2595, 0.7683]], "relaxed_in": "r²SCAN+U (U = 2.3 eV on Co and 3 eV on W)", "starting_structure": "a calculated one from the Materials Project"}, "values": {"mean_charges_e": {"Sr": 1.64, "Co": 1.45, "W": 3.16, "O": -1.32}, "mean_basin_volumes_Å3": {"Sr": 15.8, "Co": 8.8, "W": 8.3, "O": 12.7}}, "ground_state": {"method": "r²SCAN+U", "program": "our DFT code", "energy_above_hull_meV_per_atom": 0, "magnetic_order": "antiferromagnetic"}, "notes_on_the_results": {"notes": ["The remaining notes are on the crystal's structure and ground state.", "The crystal's relaxation began in space group Fm-3m with 10 atoms in the primitive cell, and didn't keep that symmetry."]}, "run_times": {"this_property": ["Our DFT code, r²SCAN+U single point with Bader charges (20 atoms, 192 k-points, spin-polarised): 42 s on 16 vCPUs (AMD EPYC)."]}}